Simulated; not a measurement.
{"formula": "CdI2", "space_group": "P-3m1", "property": "phonon spectrum", "method": {"name": "harmonic phonons by finite displacements in r²SCAN+rVV10", "program": "The DFT code for the forces and phonopy 4.13 for the interpolation, with our own scripts for the force constants and sums", "known_error": "In our tests of r²SCAN on insulators without moments, the highest optical frequency at Γ, without any longitudinal shift, was typically 1.3% from the measured one (91 crystals) and the entropy at 298 K 1.2% (62), with nine in ten within about 6 and 4%, but one soft polar mode was 30% too low."}, "notes": ["The force constants are from frozen waves at 4 distinct wavevectors, on a superlattice that is at least 8 Å across.", "The LO–TO splitting is from Born charges and ε∞ found by perturbation theory with r²SCAN.", "The sums over the modes are given whether or not the crystal survives to each temperature, and leave out anharmonicity and thermal expansion.", "An instability between the calculated wavevectors could be missed, as could a weak one to a uniform strain.", "The Debye temperature is that of a Debye spectrum with the same mean frequency, and can lie far from the usual one, which rests on the sound waves.", "The dispersion's lines are in the reciprocal axes of the conventional cell, and run from Γ up to the wave that doubles the primitive cell. A point with * is interpolated, which is least sure for the lowest branches, and can make a real mode imaginary. At ζ = 0 the longitudinal modes have their shift for that direction. On a superlattice under 10 Å across, a low mode with * can be off by half or more, as one was in our test of HfVGe. Here the interpolation may well make the lowest modes too soft.", "Wavevectors q are in the reciprocal axes of the conventional cell.", "The values leave out spin–orbit coupling.", "The remaining notes are on the crystal's structure and ground state.", "The gap of a halide in r²SCAN+rVV10 is typically 25 to 35% too narrow, by our tests.", "With spin–orbit coupling a gap in r²SCAN+rVV10 is usually too narrow, so it needn't be nearer the real one than the gap without."], "caution": "Some of these results are doubtful; see the notes after them.", "values": {"has_imaginary_modes": null, "highest_frequency_cm-1": 150, "optical_frequencies_at_gamma_cm-1": [11, 11, 11, 11, 17, 17, 22, 22, 32, 52, 52, 54, 54, 54, 54, 57, 57, 86, 86, 86, 86, 86, 86, 87, 87, 106, 109, 109, 112, 136, 150, 150, 150], "frequencies_at_zone_boundary_cm-1": {"A": [6, 6, 6, 6, 12, 12, 15, 15, 15, 15, 30, 30, 52, 52, 53, 53, 56, 56, 56, 56, 86, 86, 86, 86, 87, 87, 87, 87, 107, 107, 111, 111, 150, 150, 150, 150], "M": [41, 41, 41, 42, 43, 44, 44, 45, 54, 57, 57, 60, 69, 70, 70, 71, 77, 79, 79, 81, 97, 98, 98, 99, 108, 108, 109, 109, 111, 111, 112, 112, 132, 134, 134, 136], "L": [41, 41, 42, 42, 43, 43, 44, 44, 54, 55, 59, 59, 69, 69, 71, 71, 78, 78, 81, 81, 97, 98, 99, 99, 108, 108, 109, 109, 111, 111, 112, 112, 133, 133, 135, 135]}, "dispersion_cm-1": {"(ζ, 0, 0)": {"ζ = 0": [0, 0, 0, 11, 11, 11, 11, 17, 17, 22, 22, 32, 52, 52, 54, 54, 54, 54, 57, 57, 85, 86, 86, 86, 86, 87, 87, 106, 109, 109, 112, 131, 136, 150, 150, 150], "ζ = 1/4*": [17, 22, 22, 26, 28, 30, 30, 33, 54, 55, 57, 57, 58, 58, 59, 60, 81, 85, 85, 88, 91, 92, 92, 93, 102, 104, 104, 105, 115, 117, 117, 120, 125, 131, 131, 136], "ζ = 1/2": [41, 41, 41, 42, 43, 44, 44, 45, 54, 57, 57, 60, 69, 70, 70, 71, 77, 79, 79, 81, 97, 98, 98, 99, 108, 108, 109, 109, 111, 111, 112, 112, 132, 134, 134, 136]}, "(ζ, ζ, 0)": {"ζ = 0": [0, 0, 0, 11, 11, 11, 11, 17, 17, 22, 22, 32, 52, 52, 54, 54, 54, 54, 57, 57, 85, 86, 86, 86, 86, 87, 87, 106, 109, 109, 112, 131, 136, 150, 150, 150], "ζ = 1/3*": [24, 24, 24, 24, 62, 62, 63, 63, 63, 63, 64, 64, 80, 80, 81, 81, 81, 81, 82, 82, 98, 98, 98, 99, 102, 102, 102, 102, 120, 120, 120, 120, 120, 120, 121, 121], "ζ = 1/2": [41, 41, 41, 42, 43, 44, 44, 45, 54, 57, 57, 60, 69, 70, 70, 71, 77, 79, 79, 81, 97, 98, 98, 99, 108, 108, 109, 109, 111, 111, 112, 112, 132, 134, 134, 136]}, "(0, 0, ζ)": {"ζ = 0": [0, 0, 0, 11, 11, 11, 11, 17, 17, 22, 22, 32, 52, 52, 54, 54, 54, 54, 57, 57, 85, 85, 86, 86, 86, 86, 87, 87, 106, 109, 109, 112, 150, 150, 150, 150], "ζ = 1/4*": [3, 3, 6, 9, 9, 14, 14, 16, 16, 17, 27, 32, 52, 52, 53, 53, 55, 55, 56, 56, 86, 86, 86, 86, 87, 87, 87, 87, 106, 108, 110, 112, 150, 150, 150, 150], "ζ = 1/2": [6, 6, 6, 6, 12, 12, 15, 15, 15, 15, 30, 30, 52, 52, 53, 53, 56, 56, 56, 56, 86, 86, 86, 86, 87, 87, 87, 87, 107, 107, 111, 111, 150, 150, 150, 150]}}, "density_of_states": {"bin_width_cm-1": 10, "percent_of_modes": [0, 2, 8, 6, 5, 8, 13, 10, 5, 6, 17, 9, 6, 6, 1, 0]}, "mean_frequency_cm-1": 80, "mean_frequency_by_element_cm-1": {"Cd": 83, "I": 78}, "debye_temperature_of_the_mean_frequency_K": 153, "widest_gap_cm-1": 0, "zero_point_energy_meV_per_atom": 14.8, "vibrational_free_energy_meV_per_atom": {"50 K": 12, "100 K": 2, "200 K": -34, "298 K": -83, "600 K": -276, "1000 K": -592}, "vibrational_entropy_J_per_K_mol_atoms": {"50 K": 12.6, "100 K": 26.2, "200 K": 42.3, "298 K": 52.1, "600 K": 69.4, "1000 K": 82.1}, "isochoric_heat_capacity_J_per_K_mol_atoms": {"50 K": 16.2, "100 K": 22.1, "200 K": 24.2, "298 K": 24.6, "600 K": 24.9, "1000 K": 24.9}, "isochoric_specific_heat_at_298_K_J_per_g_K": 0.201, "mean_on_site_force_constant_N_per_m": {"Cd": 55, "I": 53}, "rms_displacement_along_one_axis_at_298_K_Å": null, "rms_displacement_along_one_axis_at_0_K_Å": null, "rms_displacement_by_axis_at_298_K_Å": null}, "measured": ["Measured on CdI2 (CdI2 type, P-3m1): Debye temperature 123.7 K (298 K, from elastic constants, Hill average of single-crystal elastic constants, Brillouin scattering).", "Measured on CdI2 (phase not stated): heat capacity 79.95 J/(mol K) (298.15 K).", "Measured on CdI2 (phase not stated): heat capacity 80 J/(mol K) (single crystal, 298 K).", "Measured on CdI2 (phase not stated): standard entropy 168 J/(mol K), or 56 J/(K·mol of atoms) (298 K).", "Measured on CdI2 (hexagonal): standard entropy 161.1 J/(mol K) (298 K)."], "structure": {"cell": {"a": 4.246, "c": 27.575}, "sites": [["Cd", "1a", 0, 0, 0], ["Cd", "1b", 0, 0, 0.5], ["Cd", "2d", "1/3", "2/3", 0.25], ["I", "2c", 0, 0, 0.1876], ["I", "2d", "1/3", "2/3", 0.4376], ["I", "2d", "1/3", "2/3", 0.6877], ["I", "2d", "1/3", "2/3", 0.9376]], "relaxed_in": "r²SCAN+rVV10", "starting_structure": "a calculated one from the Materials Project"}, "ground_state": {"method": "r²SCAN+rVV10", "program": "dft", "energy_above_hull_meV_per_atom": 0, "magnetic_order": "none"}, "notes_on_the_results": {"notes": ["No mode is imaginary at the wavevectors that were calculated. Between them the interpolation dips to 7i cm⁻¹ in a few modes, which is probably its own error. Calculated directly at q = (1/8, 0, 0), where it gave 7i, the lowest mode is 12 cm⁻¹.", "The mode of 6 cm⁻¹ at A is within the calculation's noise of zero, and so might be imaginary.", "The optical frequencies at Γ are without the shift of the longitudinal modes, which takes none above the highest.", "The zone's boundary is listed only where a wave doubles the cell. The softest mode there has 69% of its kinetic energy on I and 31% on Cd, and moves the atoms mostly perpendicular to c.", "The spectrum has no gap wider than 6 cm⁻¹.", "The displacements are unsettled and may be far off, and the sums at 50 to 200 K are less sure than the rest, since they rest on the longest waves, which the interpolation makes too soft."]}, "run_times": {"this_property": ["r²SCAN+rVV10 single point (12 atoms, 96 k-points): 48 s on 4 vCPUs (Intel Xeon).", "r²SCAN+rVV10 single point, 59 runs: from 14 s (12 atoms, 56 k-points) to 9.6 min (96 atoms, 7 k-points) on 16 vCPUs, summing to 1.9 h.", "r²SCAN DFPT permittivity and Born charges with their ground state (12 atoms, 49 k-points, further k-points of its own for the field's response): 85 s on 16 vCPUs (Intel Xeon).", "phonopy, phonon spectrum and thermal properties from given force constants (12 atoms): 3 s on 4 vCPUs (AMD EPYC).", "phonopy, phonon density of states from given force constants (12 atoms): 3 s on 4 vCPUs (AMD EPYC).", "phonopy, phonon dispersion from given force constants (12 atoms): 2 s on 4 vCPUs (AMD EPYC).", "Together these used 31 vCPU-hours."]}}